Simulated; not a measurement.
{"formula": "RbNiRhS3", "space_group": "P2_1/m", "property": "electric field gradients and quadrupole couplings", "method": {"name": "r²SCAN", "program": "our DFT code", "known_error": "In our tests on 74 crystals, none a known magnet or with a U, 83 quadrupole couplings lay typically 10% from the measured ones, but small ones can be far off, and in four salts with nearly degenerate d orbitals Fe's Mössbauer splittings were mostly 1.6 to 3 times too large."}, "notes": ["The gradients are for atoms at rest. Vzz is the tensor's principal value of largest size. A coupling is the size of eQVzz/h, for the isotope's tabulated quadrupole moment Q (Stone, IAEA, INDC(NDS)-0833, 2021). A site's number counts its element's sites in the structure's order.", "The gradient at Ni is less sure than the known error says. In our repeats of gradients over 0.3 × 10²¹ V/m² that passed our other checks, our DFT code's and VASP's sizes differed by over a quarter at 17 of 48 sites of Ni and 12 of 44 of Ir, against 4% of all others.", "The gradients are those of the magnetic state, whose order, uneven filling of the orbitals or slight distortion can give a site a gradient or an asymmetry that the structure's symmetry forbids. Where it makes a site's atoms differ, the largest is given. An NQR line leaves out the hyperfine field of that order, which would split it.", "The remaining notes are on the crystal's structure and ground state.", "r²SCAN's large moments can open a gap in a chalcogenide or pnictide of Fe, Co or Ni that is really a metal, as FeSe is, though a real gap may also be over twice as wide.", "r²SCAN can choose the wrong magnetic order, or give one to a crystal that really has none."], "values": {"sites": {"Rb": {"Vzz_1e21_V_per_m2": -5.05, "asymmetry": 0.66, "Vzz_axis": "at 35° to its shortest bond (to S)", "isotope": "87Rb", "quadrupole_coupling_size_MHz": 16.3, "highest_NQR_line_MHz": 8.73}, "Ni": {"Vzz_1e21_V_per_m2": -4.28, "asymmetry": 0.35, "isotope": "61Ni", "quadrupole_coupling_size_MHz": 16.7, "highest_NQR_line_MHz": 8.55}, "Rh": {"Vzz_1e21_V_per_m2": 1.78, "asymmetry": 0.76}, "S1": {"Vzz_1e21_V_per_m2": -5.53, "asymmetry": 0.64, "isotope": "33S", "quadrupole_coupling_size_MHz": 9.28, "highest_NQR_line_MHz": 4.95}, "S2": {"Vzz_1e21_V_per_m2": -5.74, "asymmetry": 0.11, "isotope": "33S", "quadrupole_coupling_size_MHz": 9.63, "highest_NQR_line_MHz": 4.83}, "S3": {"Vzz_1e21_V_per_m2": 8.34, "asymmetry": 0.19, "isotope": "33S", "quadrupole_coupling_size_MHz": 14.0, "highest_NQR_line_MHz": 7.04}}}, "structure": {"cell": {"a": 8.309, "b": 3.646, "c": 9.308, "beta": 115.91}, "sites": [["Rb", "2e", 0.2395, 0.25, 0.2602], ["Ni", "2e", 0.09, 0.25, 0.6158], ["Rh", "2e", 0.6777, 0.25, 0.1525], ["S", "2e", 0.1325, 0.25, 0.8642], ["S", "2e", 0.5184, 0.25, 0.8698], ["S", "2e", 0.7922, 0.25, 0.4461]], "relaxed_in": "r²SCAN", "starting_structure": "a calculated one from the Alexandria database"}, "ground_state": {"method": "r²SCAN", "program": "our DFT code", "energy_above_hull_meV_per_atom": 50, "magnetic_order": "antiferromagnetic"}, "run_times": {"this_property": ["Our DFT code, r²SCAN single point with electric field gradients (12 atoms, 168 k-points, spin-polarised): 68 s on 16 vCPUs (Intel Xeon)."]}}